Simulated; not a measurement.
{"property": "XPS core-level shifts at a defect", "host": "Hf₀.₅Zr₀.₅O₂ in hafnia's polar orthorhombic form, with Hf and Zr in alternate (001) planes", "formula": "HfZrO4", "space_group": "Pc", "defect": "C on a site of O next to a vacancy of O", "symbol": "C_O–v_O(-2)", "charge": -2, "series": ["Core-level shifts of C in Hf₀.₅Zr₀.₅O₂ in hafnia's polar orthorhombic form, with Hf and Zr in alternate (001) planes", "Core-level shifts of the host's atoms around a guest on a site of O next to a vacancy of O in Hf₀.₅Zr₀.₅O₂ in hafnia's polar orthorhombic form, with Hf and Zr in alternate (001) planes"], "method": "Every value is calculated by DFT, and not measured, in the plane-wave PAW program VASP 6.6.1. The cell has 144 sites, on a lattice from r²SCAN in our DFT code, with one mean-value k-point, a cutoff of 410 eV and the PAW files C, Hf_sv_GW, O and Zr_sv. The start is the lowest state of this charge in an earlier search of many sites, shapes and spins, in r²SCAN and HSE06. Its relaxation is in the meta-GGA r²SCAN, as a closed shell. That state's bonds, charges and core levels are used to choose at most three atoms, within 5.5 Å of the defect. On that structure, r²SCAN, the screened hybrid HSE06 and the GGA PBEsol give each one's binding energy as the difference of two total energies (ΔSCF), without and with a whole core hole. Its electron leaves the cell, the valence electrons relax, and the atoms and the other core electrons are held. The hole has no spin, and there is no spin–orbit coupling. Such an energy holds a constant of the PAW file, so only its shift is given, from a reference in the same supercell. Our own code aligns each cell with the perfect one by its far atoms' core levels, and takes out the potential of a charged defect's images, as Kumagai and Oba's point charges (Phys. Rev. B 89, 195205) in the crystal's calculated static permittivity. Bader charges are from critic2, with the smooth valence density summed in the whole density's basins, so they can differ from all-electron ones. The warm-ups start from neutral atoms' density, which in a charged cell draws a harmless warning from VASP's mixer (BRMIX).", "definitions": "A positive shift is to a higher binding energy. It's that between two peaks of one sample, with one Fermi level, in the limit of few defects. A defect that moves the Fermi level also moves all the peaks together, which isn't counted. A charged defect's own potential is counted, with no screening by free carriers or by a nearby defect of the other sign. The initial-state part is from the Kohn–Sham core level in the ground state, and the screening part is the rest, which is negative where the electrons screen the hole better than at the reference. The final state is the one that an SCF with a closed shell reached, and there are no satellites, widths or intensities. Few atoms lie beside a dilute defect, so a shift doesn't show that its peak could be seen. A small v is a vacancy.", "lab_check": "This method missed its lab check, whose mark was a mean miss of 25%. On 36 shifts of a host's atom with one or two known bonds changed, r²SCAN's mean miss was 0.63 eV, or 56% of the measured shifts' mean size (59% in HSE06 and 52% in PBEsol). Of the 34 that were measured at 0.3 eV or more, it gave 33 the right sign and 1 almost no shift, but it gave the smaller shift of Si–H in silicon the wrong sign. All are lines of O, C, Si, Ge or As, so no metal's line was checked, and none was measured at a lone defect in a bulk crystal. They are of the same bond at a surface, at an interface or in a film, where its strain, screening and charge differ. Our shift was too large in 13 of the 14 where our defect was charged (mostly O–H), and too small in 15 of the 22 where it was neutral. On 6 shifts between two forms of a guest, mostly in heavily doped or implanted samples, r²SCAN's mean miss was 2.55 eV (89%), with every sign right. Most of that miss is from two shifts in SiO₂ between forms of opposite charge, which it made about 2.5 times too large.", "known_error": "In our tests in r²SCAN, a cell about twice as large moved 35 shifts at 16 charged defects by a mean 0.02 eV (1.5% of their mean size) and at most 0.08, and 12 shifts at 6 neutral ones by a mean 0.04 eV (6%) and at most 0.15, at a deep defect in silicon. A cutoff of 600 eV with harder PAW files for the light elements moved 20 shifts by a mean 0.01 eV (0.7%). Like atoms' core levels in the perfect cells differ by up to 0.04 eV, and mostly by under 0.01, so a shift of under 0.1 eV means little. Searching 61 defects again, with three times the random moves, found a lower state at 7 of their 183 stable charges (4%).", "lines": [{"line": "C 1s", "atom": "C1", "which": "the defect's own C", "neighbours_in_r²SCAN": "2 Zr at 2.09 to 2.10 Å, 2 Hf at 2.12 to 2.19 Å and 2 O at 2.65 to 2.70 Å", "Bader_charge_in_r²SCAN_e": -1.82, "against": "the line of C_O(-2) in the same crystal", "shift_eV": {"r²SCAN": 0.1, "HSE06": 0.1, "PBEsol": 0.09}, "agreement_between_methods": "The three methods agree that it's within 0.1 eV of zero. They span 0.01 eV.", "parts_in_r²SCAN_eV": {"initial_state": 0.15, "screening": -0.05}, "alignment_and_images_included_in_r²SCAN_eV": -0.04, "reference_sites_in_r²SCAN": [{"neighbours": "2 Hf at 2.09 to 2.15 Å, 2 Zr at 2.10 to 2.13 Å and 3 O at 2.63 to 2.64 Å", "Bader_charge_e": -1.77}]}, {"line": "Zr 3d", "atom": "Zr2", "which": "the Zr whose bonds the defect changes most, or one of several such, which is on or near a site of its own, 2.1 Å from the nearest part of the defect", "neighbours_in_r²SCAN": "1 C at 2.10 Å and 5 O at 2.12 to 2.27 Å", "Bader_charge_in_r²SCAN_e": 2.25, "against": "the line of Zr in the perfect crystal", "shift_eV": {"r²SCAN": -2.19, "HSE06": -2.35, "PBEsol": -2.0}, "agreement_between_methods": "The three methods agree on the sign. They span 0.35 eV, or 16% of their mean size.", "parts_in_r²SCAN_eV": {"initial_state": -1.42, "screening": -0.77}, "alignment_and_images_included_in_r²SCAN_eV": -0.31, "reference_sites_in_r²SCAN": [{"neighbours": "7 O at 2.04 to 2.26 Å", "Bader_charge_e": 2.67}]}, {"line": "O 1s", "atom": "O17", "which": "of the O at and around the defect, the one with the largest initial-state shift, which is on or near a site of its own, 2.9 Å from the nearest part of the defect", "neighbours_in_r²SCAN": "1 Hf at 2.10 Å and 2 Zr at 2.12 Å", "Bader_charge_in_r²SCAN_e": -1.33, "against": "the line of O on the same kind of site in the perfect crystal", "shift_eV": {"r²SCAN": -0.55, "HSE06": -0.57, "PBEsol": -0.51}, "shift_from_the_mean_line_of_all_its_sites_eV": {"r²SCAN": -0.77, "HSE06": -0.8, "PBEsol": -0.73}, "agreement_between_methods": "The three methods agree on the sign. They span 0.06 eV, or 11% of their mean size.", "parts_in_r²SCAN_eV": {"initial_state": -0.48, "screening": -0.07}, "alignment_and_images_included_in_r²SCAN_eV": -0.3, "reference_sites_in_r²SCAN": [{"share": 0.25, "neighbours": "2 Hf at 2.12 to 2.24 Å and 2 Zr at 2.15 to 2.26 Å", "Bader_charge_e": -1.34, "shift_from_the_mean_eV": 0.21}, {"share": 0.25, "neighbours": "2 Hf at 2.13 to 2.25 Å and 2 Zr at 2.13 to 2.26 Å", "Bader_charge_e": -1.34, "shift_from_the_mean_eV": 0.23}, {"share": 0.25, "neighbours": "2 Hf at 2.04 to 2.13 Å and 1 Zr at 2.17 Å", "Bader_charge_e": -1.32, "shift_from_the_mean_eV": -0.22}, {"is_this_atom's": true, "share": 0.25, "neighbours": "2 Zr at 2.04 to 2.16 Å and 1 Hf at 2.13 Å", "Bader_charge_e": -1.32, "shift_from_the_mean_eV": -0.22}]}], "structure_in_r²SCAN": {"shape": "One C lies on a 4-fold site of O, with 2 Zr at 2.09 to 2.10 Å, 2 Hf at 2.12 to 2.19 Å and 2 O at 2.65 to 2.70 Å. A 4-fold site of O is empty, 2.43 Å from the C. The empty site of O is of kind 2 of 4, which has 2 Hf at 2.13 to 2.25 Å and 2 Zr at 2.13 to 2.26 Å in the perfect crystal. The site of O that holds C is of kind 1 of 4, which has 2 Hf at 2.12 to 2.24 Å and 2 Zr at 2.15 to 2.26 Å in the perfect crystal.", "largest_force_eV_per_Å": 0.02, "triplet_above_the_closed_shell_at_this_structure_and_k_point_eV": 1.34, "nearest_and_most_shifted_atoms": {"columns": "atom, x, y and z (Å from the defect's middle), Bader charge (e), and initial-state shift (eV; C 1s, Hf 4f, O 1s and Zr 3d) from its own site in the perfect crystal, or for one of the defect's own atoms from its reference", "rows": ["C1 0.088 0.008 -1.214 -1.82 +0.15", "Zr2 -1.425 0.922 -0.072 +2.25 -1.42", "Zr3 1.143 -1.365 -0.046 +2.30 -1.57", "Hf4 -1.153 -1.363 2.437 +2.04 -0.66", "Hf5 1.462 0.921 -2.550 +2.52 -0.83", "Hf6 -1.071 -1.306 -2.520 +2.54 -0.74", "Hf7 1.514 0.988 2.474 +2.47 -0.47", "O8 0.100 -0.006 3.662 -1.37 -0.11", "O9 0.562 -2.383 1.810 -1.35 -0.24", "O10 2.523 -0.348 1.224 -1.36 -0.26", "O11 -2.701 -0.409 1.229 -1.36 -0.18", "O12 -0.583 -2.526 -0.860 -1.32 -0.47", "O13 -0.069 -0.023 -3.910 -1.35 -0.29", "O14 -2.615 -0.453 -1.341 -1.34 -0.38", "O15 2.829 -0.358 -1.335 -1.33 -0.37", "O16 0.591 2.633 1.741 -1.34 -0.14", "O17 -0.645 2.775 -0.735 -1.33 -0.48", "Zr18 -1.471 -4.099 -0.064 +2.65 -0.47"]}, "references": {"C_O(-2)": "One C lies on a 4-fold site of O, with 2 Hf at 2.09 to 2.15 Å, 2 Zr at 2.10 to 2.13 Å and 3 O at 2.63 to 2.64 Å. The site of O that holds C is of kind 1 of 4, which has 2 Hf at 2.12 to 2.24 Å and 2 Zr at 2.15 to 2.26 Å in the perfect crystal."}, "primitive_cell_Å": ["0.0000 5.0511 0.0000", "-0.0077 0.0000 5.0781", "5.2654 0.0000 -0.0080"], "supercell_matrix": [[-2, 1, -1], [1, -2, -1], [-1, -2, 1]], "nearest_image_Å": 12.5}, "run_times": ["r²SCAN relaxation in VASP, with core levels and a triplet's single point, 2 runs (143 to 144 atoms): 958 to 993 s each on 16 vCPUs (AMD EPYC, Intel Xeon).", "r²SCAN relaxation of the perfect cell in VASP, with core levels (144 atoms): 748 s on 16 vCPUs (AMD EPYC).", "r²SCAN single point in VASP, and its Bader charges in critic2, 3 runs (143 to 144 atoms): 243 to 375 s each on 16 vCPUs (AMD EPYC).", "r²SCAN single points without a core hole and with each, in VASP, from a semilocal warm-up, 4 runs (143 to 144 atoms): 470 to 1,071 s each on 16 vCPUs (AMD EPYC, Intel Xeon).", "HSE06 single point without a core hole, in VASP, from a semilocal warm-up, 3 runs (143 to 144 atoms): 1,129 to 1,379 s each on 16 vCPUs (AMD EPYC).", "HSE06 single point with a core hole, in VASP, from a semilocal warm-up, 9 runs (143 to 144 atoms): 953 to 1,742 s each on 16 vCPUs (AMD EPYC, Intel Xeon).", "PBEsol single points without a core hole and with each, in VASP, from a semilocal warm-up, 4 runs (143 to 144 atoms): 320 to 577 s each on 16 vCPUs (AMD EPYC, Intel Xeon).", "PBEsol single point without a core hole, in VASP, from a semilocal warm-up (144 atoms): 122 s on 16 vCPUs (AMD EPYC)."]}